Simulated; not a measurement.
{"property": "hyperfine couplings of a paramagnetic defect, as ESR and ENDOR would see them", "host": "Hf₀.₅Zr₀.₅O₂ in hafnia's polar orthorhombic form, with Hf and Zr in alternate (001) planes", "formula": "HfZrO4", "defect": "Sc on a site of Hf", "symbol": "Sc_Hf", "charge": 1, "spin_S": "1", "method": "Every coupling is calculated by DFT, and not measured, in the plane-wave PAW program VASP 6.6.1 (a patched build), with the tensors as in Szász, Hornos, Marsman and Gali (Phys. Rev. B 88, 075202). Each is under its method's name: the screened hybrid HSE06; DD-PBE0, an unscreened hybrid with a share of 1/ε∞ = 0.205 of exact exchange (with ε∞ from r²SCAN in our DFT code); the meta-GGA r²SCAN; or the GGA PBEsol. With less exact exchange a trapped carrier tends to spread further. The cell has 144 sites, on r²SCAN's lattice from our DFT code, with the Γ point alone, a cutoff of 400 eV and the PAW files Hf_sv, O, Sc_sv and Zr_sv_GW. The starting structure and the spin came from an earlier search over sites, shapes and spins, in r²SCAN and HSE06 in our DFT code. HSE06 relaxed it at that spin, aiming at forces under 0.05 eV/Å. Each method was then made self-consistent at that one structure and spin, from HSE06's orbitals. The contact term includes VASP's perturbative term for the core's polarisation at O and Sc, which VASP finds with a GGA's potential in every method. It leaves out the frozen core's polarisation at Hf and Zr. No quadrupole coupling is given for Hf, as the field gradient there depends too much on the PAW file or on spin–orbit coupling. No zero-field splitting is given, since this method can't give one for spins on heavier atoms or on separate anions. The calculation is scalar-relativistic, with no spin–orbit coupling, and so has no g shift and no orbital term. It has no vibrations either. Nuclear spins, moments and abundances are from EasySpin's table, after Stone (IAEA INDC(NDS)-0658 and 0650).", "lab_check": "For nuclei other than transition-metal guests' own, the method passed its check against 73 measured couplings of 45 centres: HSE06's median error in a coupling's size was 7%, with 65 within 30%. DD-PBE0's was 7%, r²SCAN's 10% and PBEsol's 19%. HSE06's median error in 16 measured quadrupole couplings' sizes was 8%, and 58 of 71 centres had the point group of their source's model. Signs weren't checked, and many of the measured values were read from abstracts or from others' tables. Another 8 measured centres have no finished calculation.", "known_error": "In tests in HSE06 on a few centres, the largest coupling of the atom with the most spin changed by up to 7% in a cell twice as large (5 centres, in SiC, AlN, Si₃N₄ and HfO₂), by up to 3% with a higher cutoff and finer grids (9 centres), and by under 1% when relaxed further (10). In the first two of those tests, weaker couplings changed by up to 11% and 6%. All of those were at the Γ point. For five more centres in smaller cells of InGaZnO₄, In₂O₃ and ZnO, three of them at a mean-value point, the higher cutoff and finer grids changed none by over 4%. In narrower gaps the spin reaches further, and the errors are larger: for Se⁺ in Si, in PBEsol, 512 sites on a mesh changed the nearest Si's coupling by about 20%, and a weaker one by over a factor of two. Each PAW file was tested on a few small radicals or free ions, against all-electron X2C in PySCF in the same functional, with the coupling's operator by our own code. Each isotope below has VASP's error in a for the worst test with s-like spin, and for the worst with pure p or d spin, whose a comes from polarisation alone, where there was such a test. Those errors are percentages of the all-electron HSE06 value, and a positive one lies on the side away from zero. With p or d spin, much of r²SCAN's and PBEsol's difference from HSE06 in a is this error in the core's treatment, so b and the atoms' spins compare the functionals more fairly. The field gradients weren't tested in that way. Quadrupole couplings of B, Zn, Ga, Ge and In may be somewhat off. Searching 61 defects again, with three times the random moves, found a lower state at 7 of their 183 stable charges (4%).", "definitions": "Couplings are for H = S·A·I, with the state's whole spin S, and include the sign of the isotope's magnetic moment. The isotropic part a is the contact term. The axial part b is half of the dipolar principal value of largest size, so an axial tensor has a + 2b along its axis and a − b across it. At g = 2, 28.0 MHz splits a line by 1 mT. Vzz is the electric field gradient's principal value of largest size, and η is |Vxx − Vyy|/|Vzz|. In the methods other than HSE06, b and Vzz are from the principal values whose axes lie nearest to HSE06's. An atom's spin is the net spin, in electrons, of all the space that is nearer to it than to any other atom, so a vacancy's is shared among its neighbours. The parts by angular momentum are those within its PAW sphere, which misses much of a diffuse orbital and can take in some of a neighbour's. Places are in Å from the defect's middle. They and the axes are in the Cartesian frame of the primitive cell below. A small v is a vacancy.", "notes": ["The search met a lower state, at this charge or another, in which the host had rearranged further or another defect had formed. That state wasn't taken as a start.", "A small a of Zr is rough, and wasn't used in finding the point group. The couplings were calculated with VASP's fine grid doubled. "], "structure_in_HSE06": {"in_words": "One Sc lies on a 7-fold site of Hf, with 7 O at 2.08 to 2.25 Å.", "atoms_as_element_x_y_z_spin": ["Sc 0.00 0.00 0.00 -0.02", "O 1.06 1.27 -1.26 0.00", "O -1.41 0.82 1.32 0.02", "O 1.61 -1.21 -0.72 0.07", "O -0.98 -1.78 -0.72 0.81", "O 1.23 1.19 1.32 0.00", "O -1.63 0.85 -1.25 0.02", "O 0.49 -1.23 1.82 0.82"]}, "spin_on_all_atoms_by_element": {"HSE06": {"Hf": -0.02, "O": 2.08, "Sc": -0.02, "Zr": -0.04}, "DD-PBE0": {"Hf": -0.02, "O": 2.08, "Sc": -0.02, "Zr": -0.04}, "r²SCAN": {"Hf": -0.02, "O": 2.09, "Sc": -0.02, "Zr": -0.05}, "PBEsol": {"Hf": -0.02, "O": 2.08, "Sc": -0.02, "Zr": -0.04}}, "isotopes": {"⁴⁵Sc": {"I": "7/2", "γ/2π_MHz/T": 10.359, "Q_barn": -0.22, "natural_abundance_percent": 100.0, "tests_on_radicals": {"with pure d spin": {"all_electron_a_in_HSE06_MHz": -230, "VASP's_error_percent": {"HSE06": 3, "r²SCAN": -24, "PBEsol": 4}}, "with s-like spin": {"all_electron_a_in_HSE06_MHz": 1569, "VASP's_error_percent": {"HSE06": -4, "r²SCAN": 1, "PBEsol": -4}}, "VASP's_error_in_b_in_HSE06_percent": 13}}, "¹⁷O": {"I": "5/2", "γ/2π_MHz/T": -5.774, "Q_barn": -0.0256, "natural_abundance_percent": 0.038, "tests_on_radicals": {"with s-like spin": {"all_electron_a_in_HSE06_MHz": -275, "VASP's_error_percent": {"HSE06": 3, "r²SCAN": 15, "PBEsol": 6}}, "with pure p spin": {"all_electron_a_in_HSE06_MHz": -58.8, "VASP's_error_percent": {"HSE06": 5, "r²SCAN": 69, "PBEsol": 19}}, "VASP's_error_in_b_in_HSE06_percent": 2}}, "¹⁷⁷Hf": {"I": "7/2", "γ/2π_MHz/T": 1.728, "Q_barn": 3.37, "natural_abundance_percent": 18.6, "tests_on_radicals": {"with pure d spin": "none", "with s-like spin": {"all_electron_a_in_HSE06_MHz": 511, "VASP's_error_percent": {"HSE06": 10, "r²SCAN": 10, "PBEsol": 12}}, "VASP's_error_in_b_in_HSE06_percent": -7}}, "⁹¹Zr": {"I": "5/2", "γ/2π_MHz/T": -3.975, "Q_barn": -0.176, "natural_abundance_percent": 11.22, "tests_on_radicals": {"with pure d spin": {"all_electron_a_in_HSE06_MHz": 241, "VASP's_error_percent": {"HSE06": 16, "r²SCAN": 58}}, "with s-like spin": {"all_electron_a_in_HSE06_MHz": -255, "VASP's_error_percent": {"HSE06": -12, "r²SCAN": -9, "PBEsol": -10}}, "VASP's_error_in_b_in_HSE06_percent": 0}}}, "about_the_shells": "No symmetry was imposed on the runs. The approximate point group has those of the crystal's operations that keep the nearby atoms within 0.07 Å (0.2 Å in a flexible network, if its bonds match), and the main spins and their couplings within 15%, in HSE06 or on a mesh if one was run. Spins and tensors are averaged over it, since the supercell and its k-point often have less symmetry than the defect. Where they split like nuclei by more than that, the group found is too low. A shell is the nuclei of one element that lie about as far from the defect's middle and whose principal values match within about 5% of the largest, by symmetry or by chance. Its values are their mean, and its place, neighbours and axis are those of one of them. Only the defect's own atoms, those with the most spin and the most strongly coupled are given, and none that lies nearly as close to the defect's image in the next cell. The values are for one frozen structure, whose spin can be gathered on fewer atoms than ESR finds. A real centre that hops or tunnels between like distortions shows their average, and one on another of the host's sites may differ.", "approximate_point_group": "C1", "shells": [{"nucleus": "⁴⁵Sc", "count": 1, "role": "the defect's own", "place_Å": "0.00 0.00 0.00", "from_the_nearest_atom_with_the_most_spin_Å": 2.15, "neighbours": "7 O at 2.08 to 2.25 Å", "spin_on_each_atom": {"HSE06": -0.019, "DD-PBE0": -0.019, "r²SCAN": -0.021, "PBEsol": -0.017}, "spin_in_its_sphere_in_HSE06": {"s": -0.003, "p": -0.004, "d": -0.019}, "isotropic_a_MHz": {"HSE06": -12.2, "DD-PBE0": -11.6, "r²SCAN": -13.8, "PBEsol": -8.74}, "core's_part_of_a_in_HSE06_MHz": 1.31, "axial_b_MHz": {"HSE06": 0.41, "DD-PBE0": 0.41, "r²SCAN": 0.38, "PBEsol": 0.37}, "principal_values_in_HSE06_MHz": [-12.9, -12.3, -11.3], "axis_of_b_in_HSE06": "0.15 -0.64 0.75", "quadrupole_coupling_eQVzz/h_MHz": {"HSE06": 13.3, "DD-PBE0": 13.0, "r²SCAN": 12.0, "PBEsol": 10.2}, "η_in_HSE06": 0.98}, {"nucleus": "¹⁷O", "count": 2, "role": "the one with the most spin in HSE06", "place_Å": "-0.98 -1.78 -0.72", "neighbours": "1 Sc at 2.15 Å, 1 Hf at 2.25 Å and 1 Zr at 2.27 Å", "spin_on_each_atom": {"HSE06": 0.815, "DD-PBE0": 0.788, "r²SCAN": 0.716, "PBEsol": 0.561}, "spin_in_its_sphere_in_HSE06": {"s": 0.012, "p": 0.659}, "isotropic_a_MHz": {"HSE06": -23.4, "DD-PBE0": -21.2, "r²SCAN": -43.4, "PBEsol": -11.1}, "core's_part_of_a_in_HSE06_MHz": 52.2, "axial_b_MHz": {"HSE06": -60.6, "DD-PBE0": -58.9, "r²SCAN": -53.8, "PBEsol": -40.1}, "principal_values_in_HSE06_MHz": [-145, 38.0, 36.5], "axis_of_b_in_HSE06": "0.78 -0.51 0.36", "quadrupole_coupling_eQVzz/h_MHz": {"HSE06": -13.8, "DD-PBE0": -13.3, "r²SCAN": -11.8, "PBEsol": -8.2}, "η_in_HSE06": 0.04}, {"nucleus": "¹⁷O", "count": 1, "place_Å": "-3.48 -1.22 -0.69", "from_the_nearest_atom_with_the_most_spin_Å": 2.56, "neighbours": "2 Hf at 2.02 to 2.23 Å and 1 Zr at 2.17 Å", "spin_on_each_atom": {"HSE06": 0.091, "DD-PBE0": 0.1, "r²SCAN": 0.116, "PBEsol": 0.132}, "spin_in_its_sphere_in_HSE06": {"s": 0.003, "p": 0.082}, "isotropic_a_MHz": {"HSE06": -7.78, "DD-PBE0": -7.36, "r²SCAN": -10.3, "PBEsol": -5.04}, "core's_part_of_a_in_HSE06_MHz": 6.71, "axial_b_MHz": {"HSE06": -7.95, "DD-PBE0": -8.62, "r²SCAN": -9.67, "PBEsol": -10.2}, "principal_values_in_HSE06_MHz": [-23.7, 0.25, 0.09], "axis_of_b_in_HSE06": "1.00 0.05 0.00", "quadrupole_coupling_eQVzz/h_MHz": {"HSE06": 1.97, "DD-PBE0": 1.96, "r²SCAN": 1.89, "PBEsol": 1.81}, "η_in_HSE06": 0.87}, {"nucleus": "¹⁷O", "count": 1, "place_Å": "2.99 -1.83 1.82", "from_the_nearest_atom_with_the_most_spin_Å": 2.57, "neighbours": "2 Zr at 2.03 to 2.26 Å and 1 Hf at 2.12 Å", "spin_on_each_atom": {"HSE06": 0.092, "DD-PBE0": 0.102, "r²SCAN": 0.118, "PBEsol": 0.133}, "spin_in_its_sphere_in_HSE06": {"s": 0.002, "p": 0.083}, "isotropic_a_MHz": {"HSE06": -7.17, "DD-PBE0": -6.74, "r²SCAN": -9.61, "PBEsol": -4.48}, "core's_part_of_a_in_HSE06_MHz": 6.79, "axial_b_MHz": {"HSE06": -8.02, "DD-PBE0": -8.72, "r²SCAN": -9.76, "PBEsol": -10.1}, "principal_values_in_HSE06_MHz": [-23.2, 0.99, 0.72], "axis_of_b_in_HSE06": "1.00 0.03 -0.02", "quadrupole_coupling_eQVzz/h_MHz": {"HSE06": 2.08, "DD-PBE0": 2.08, "r²SCAN": 2.01, "PBEsol": 1.9}, "η_in_HSE06": 0.8}, {"nucleus": "¹⁷O", "count": 1, "place_Å": "1.61 -1.21 -0.72", "from_the_nearest_atom_with_the_most_spin_Å": 2.65, "neighbours": "1 Hf at 2.03 Å, 1 Sc at 2.14 Å and 1 Zr at 2.15 Å", "spin_on_each_atom": {"HSE06": 0.071, "DD-PBE0": 0.081, "r²SCAN": 0.105, "PBEsol": 0.136}, "spin_in_its_sphere_in_HSE06": {"s": 0.002, "p": 0.065}, "isotropic_a_MHz": {"HSE06": -6.5, "DD-PBE0": -6.28, "r²SCAN": -9.01, "PBEsol": -5.05}, "core's_part_of_a_in_HSE06_MHz": 5.31, "axial_b_MHz": {"HSE06": -3.82, "DD-PBE0": -4.3, "r²SCAN": -5.61, "PBEsol": -7.3}, "principal_values_in_HSE06_MHz": [-14.1, -5.42, 0.07], "axis_of_b_in_HSE06": "0.92 0.36 -0.14", "quadrupole_coupling_eQVzz/h_MHz": {"HSE06": -1.35, "DD-PBE0": -1.29, "r²SCAN": -1.13, "PBEsol": -0.93}, "η_in_HSE06": 0.84}, {"nucleus": "¹⁷O", "count": 1, "place_Å": "-2.11 -1.89 1.85", "from_the_nearest_atom_with_the_most_spin_Å": 2.68, "neighbours": "2 Zr at 2.06 to 2.14 Å and 1 Hf at 2.15 Å", "spin_on_each_atom": {"HSE06": 0.038, "DD-PBE0": 0.044, "r²SCAN": 0.061, "PBEsol": 0.088}, "spin_in_its_sphere_in_HSE06": {"s": 0.001, "p": 0.036}, "isotropic_a_MHz": {"HSE06": -2.58, "DD-PBE0": -2.51, "r²SCAN": -4.21, "PBEsol": -2.19}, "core's_part_of_a_in_HSE06_MHz": 2.95, "axial_b_MHz": {"HSE06": -3.55, "DD-PBE0": -3.98, "r²SCAN": -5.2, "PBEsol": -6.8}, "principal_values_in_HSE06_MHz": [-9.67, 1.24, 0.7], "axis_of_b_in_HSE06": "0.89 0.45 -0.10", "quadrupole_coupling_eQVzz/h_MHz": {"HSE06": 0.94, "DD-PBE0": 0.86, "r²SCAN": 0.78, "PBEsol": 0.86}, "η_in_HSE06": 0.84}, {"nucleus": "¹⁷⁷Hf", "count": 1, "place_Å": "-2.74 -2.93 0.08", "from_the_nearest_atom_with_the_most_spin_Å": 2.25, "neighbours": "7 O at 2.02 to 2.25 Å", "spin_on_each_atom": {"HSE06": -0.012, "DD-PBE0": -0.012, "r²SCAN": -0.013, "PBEsol": -0.01}, "spin_in_its_sphere_in_HSE06": {"p": -0.001, "d": -0.012}, "isotropic_a_MHz": {"HSE06": -7.66, "DD-PBE0": -7.5, "r²SCAN": -7.9, "PBEsol": -6.66}, "axial_b_MHz": {"HSE06": 0.36, "DD-PBE0": 0.35, "r²SCAN": 0.34, "PBEsol": 0.22}, "principal_values_in_HSE06_MHz": [-8.35, -7.68, -6.95]}, {"nucleus": "⁹¹Zr", "count": 1, "place_Å": "-0.45 -2.99 2.62", "from_the_nearest_atom_with_the_most_spin_Å": 2.16, "neighbours": "7 O at 2.10 to 2.24 Å", "spin_on_each_atom": {"HSE06": -0.014, "DD-PBE0": -0.014, "r²SCAN": -0.015, "PBEsol": -0.013}, "spin_in_its_sphere_in_HSE06": {"s": -0.003, "p": -0.001, "d": -0.01}, "isotropic_a_MHz": {"HSE06": 6.39, "DD-PBE0": 5.98, "r²SCAN": 5.69, "PBEsol": 4.48}, "axial_b_MHz": {"HSE06": 0.29, "DD-PBE0": 0.27, "r²SCAN": 0.28, "PBEsol": 0.22}, "principal_values_in_HSE06_MHz": [6.97, 6.3, 5.9], "axis_of_b_in_HSE06": "0.69 0.66 -0.30", "quadrupole_coupling_eQVzz/h_MHz": {"HSE06": 16.7, "DD-PBE0": 16.3, "r²SCAN": 14.9, "PBEsol": 12.8}, "η_in_HSE06": 0.2}], "agreement_between_methods": {"about": "Each is against HSE06. The overlap is 1 − Σ|s − s′|/Σ(|s| + |s′|) over all atoms, and is 1 where their spins are the same. The counts and the mean are over the shells above that have a principal value of 5 MHz or more in HSE06, and the mean is of the changes' sizes, in the principal value whose axis lies nearest to that of HSE06's largest. DD-PBE0 has nearly HSE06's share of exact exchange in this host, so their agreement is little test.", "DD-PBE0": {"overlap_of_the_atoms'_spins": 0.98, "shells_with_the_same_sign_of_a": "8 of 8", "same_strongest_shell": true, "mean_change_in_the_largest_principal_value_percent": 5}, "r²SCAN": {"overlap_of_the_atoms'_spins": 0.91, "shells_with_the_same_sign_of_a": "8 of 8", "same_strongest_shell": true, "mean_change_in_the_largest_principal_value_percent": 22}, "PBEsol": {"overlap_of_the_atoms'_spins": 0.76, "shells_with_the_same_sign_of_a": "8 of 8", "same_strongest_shell": true, "mean_change_in_the_largest_principal_value_percent": 28}}, "host_crystal": {"space_group": "Pc", "primitive_cell_Å": ["0.0000 5.0511 0.0000", "-0.0077 0.0000 5.0781", "5.2654 0.0000 -0.0080"], "supercell_matrix": [[-2, 1, -1], [1, -2, -1], [-1, -2, 1]], "nearest_image_Å": 12.5}, "run_times": ["a rough start in PBEsol or PBEsol+U, an HSE06 relaxation, and the couplings in HSE06 and then in the three other methods, in VASP (144 atoms): 12,286 s on 16 vCPUs (AMD EPYC)."]}